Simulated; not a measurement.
{"formula": "CsRb3Mg2Pb2", "space_group": "Pm", "property": "band gap", "method": {"name": "HSE06, without phonons or spin–orbit coupling, but for the values that name the coupling", "program": "dft", "known_error": "In our tests on 27 semiconductors to which it gave under 1 eV, HSE06 missed the measured gap by 0.2 eV on average."}, "notes": ["The change that spin–orbit coupling makes to the gap is from HSE06 made self-consistent with it.", "The gap with the coupling is the one to compare with measurement.", "In our tests on 16 gaps under 4 eV, HSE06 with the coupling was 0.2 eV narrower than measured on average, and it can be 1 eV narrower in an ionic crystal.", "Coordinates of k are in the reciprocal axes of the conventional cell.", "The remaining notes are on the crystal's structure and ground state.", "The ground state's two gaps alone don't show whether spin–orbit coupling has inverted the bands."], "caution": "Some of these results are doubtful; see the notes after them.", "values": {"band_gap_eV": 0.14, "gap_type": "indirect", "valence_top_at": "zone-boundary point k = (0.5, 0, −0.5)", "conduction_bottom_at": "Γ", "least_direct_gap_eV": 0.34, "least_direct_gap_at": "Γ", "band_gap_with_spin_orbit_eV": 0.07, "least_direct_gap_with_spin_orbit_eV": 0.31}, "structure": {"cell": {"a": 7.346, "b": 6.807, "c": 7.539, "beta": 104.95}, "sites": [["Cs", "1a", 0, 0, 0], ["Rb", "1a", 0.3431, 0, 0.6662], ["Rb", "1b", 0.0752, 0.5, 0.3847], ["Rb", "1b", 0.7312, 0.5, 0.7202], ["Mg", "2c", 0.5408, 0.25, 0.1947], ["Pb", "1a", 0.7812, 0, 0.4529], ["Pb", "1b", 0.2948, 0.5, 0.9408]], "relaxed_in": "r²SCAN", "starting_structure": "a calculated one from the Open Quantum Materials Database"}, "ground_state": {"method": "r²SCAN", "program": "dft", "energy_above_hull_meV_per_atom": 3, "band_gap_eV": 0.17, "band_gap_with_spin_orbit_eV": 0.1, "magnetic_order": "none"}, "notes_on_the_results": {"notes": ["In so narrow a gap the coupling may have inverted the bands, which this calculation doesn't check."]}, "run_times": {"this_property": ["HSE06 single point with band energies, 9 runs (8 atoms): from 12 s (12 k-points, bands at 6 k-points) to 61 s (40 k-points, bands at 5 k-points) on 16 vCPUs, summing to 3.6 min.", "HSE06+SOC single point with band energies, 3 runs (8 atoms, 3×3×3 k-mesh): from 1.8 min (bands at 7 k-points) to 4.2 min (bands at 2 k-points) on 16 vCPUs, summing to 8.8 min.", "Together these used 3.3 vCPU-hours."]}}